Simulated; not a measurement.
{"formula": "NpRh3Zn2", "space_group": "P-3m1", "property": "optical response and colour of a metal", "method": {"name": "r²SCAN", "program": "dft", "known_error": "In our tests on 21 metals, its reflectance near 633 nm missed the measured one by 4 percentage points in the median, but by 19 to 28 in copper, TiN and AuAl₂, and in an earlier test by 38 in VN."}, "notes": ["The spectrum is that of independent particles, without local fields or spin–orbit coupling. The free electrons' damping isn't calculated, but taken as 0.1 eV. The transitions between bands are smeared by 0.1 eV, and their lifetimes, which would smooth peaks and dips, are left out.", "A reflectance is a flat surface's at normal incidence, and the colour is that of its mirror reflection in daylight. They and ε are means over polarisations. The film is free-standing and has that mean ε, and the sunlight is AM1.5G. The sphere is far smaller than the wavelength, and a value for a range is a mean over photon energy.", "These are the figures of the magnetic order that is given, and can change much with that order. The plasma energy and colour can be far off if the moments are false. Correlation, which makes the electrons of a narrow f band heavier, is left out, so the real plasma energies are probably lower. r²SCAN misplaces the f levels of Np, so the transitions from or to them are unreliable.", "The lowest plasmon is taken as the first energy at which ε₁ rises through zero with an ε₂ under 2, or under 5 if that zero is sharp. The strongest peak of energy loss can lie far higher. Over 8 eV ε₁ often grazes zero, so the plasmon can be many eV wide, and another zero could have counted. Its energy hasn't been tested against measurement.", "The remaining notes are on the crystal's structure and ground state.", "A partly filled 5f shell has several states in r²SCAN, and a calculation can end in one that is up to 0.1 eV per atom above the lowest, with another gap and another ranking of the magnetic orders. In our tests, r²SCAN's volumes for metals with moments on uranium, plutonium or americium ran from 6% too small to 15% too large.", "The ground state's moments on neptunium are the spins alone, without the orbital moments that spin–orbit coupling brings. The real moments on neptunium, and their order, may be quite different, and in many such metals they vanish.", "DFT can miss strong correlation in the 5f bands of neptunium, so the real states at the Fermi level may be quite different.", "r²SCAN can give a metal moments that are too large, or that the real one lacks, and can choose the wrong order."], "caution": "The crystal's structure or ground state is in some doubt; see the notes after the results.", "values": {"unscreened_plasma_energy_of_free_electrons_eV": 3.62, "least_unscreened_plasma_energy_over_polarisations_eV": 3.56, "polarisation_of_plasmon_and_onset": "none, as they are those of the mean ε", "lowest_plasmon_eV": 15.02, "interband_onset_eV": null, "reflectance_percent": {"450 nm": 53, "550 nm": 55, "633 nm": 54, "650 nm": 54}, "permittivity_at_633_nm": {"ε1": 6.5, "ε2": 26}, "interband_ε2": {"0.5 eV": 55, "0.75 eV": 36, "1 eV": 36, "1.25 eV": 32, "1.5 eV": 24, "2 eV": 26, "3 eV": 16, "5 eV": 9.1}, "colour_CIELAB": {"L*": 79, "a*": -1, "b*": 2, "C*": 3}, "sunlight_absorbed_by_an_opaque_piece_percent": 43, "daylight_through_a_10_nm_film_percent": 18, "width_of_hyperbolic_range_eV": 0.0, "absorption_of_a_small_sphere_in_water_um2_per_um3": {"400 to 700 nm": 12, "700 to 1350 nm": 4.6}, "mean_interband_ε2_from_800_to_2500_nm": 35}, "structure": {"cell": {"a": 4.437, "c": 5.437}, "sites": [["Np", "1a", 0, 0, 0], ["Rh", "1b", 0, 0, 0.5], ["Rh", "2d", "1/3", "2/3", 0.1925], ["Zn", "2d", "1/3", "2/3", 0.6616]], "relaxed_in": "r²SCAN", "starting_structure": "a calculated one from the Alexandria database"}, "ground_state": {"method": "r²SCAN", "program": "dft", "energy_above_hull_meV_per_atom": 0, "magnetic_order": "ferromagnetic"}, "notes_on_the_results": {"notes": ["The free electrons' plasma energy is 3.62 eV (3.6 across c and 3.7 along c). The mean ε₁ first rises through zero at 0.74 eV, but with an ε₂ of 40 that is too damped to count as a plasmon. The lowest zero that is sharp, or has little loss, is the plasmon at 15.02 eV.", "The mean ε₂ of the transitions between bands is already over 1 at 0.3 eV, the lowest energy that is looked at, so no onset is given. A clear window, in which it stays under 1 just above the plasmon, is looked for only where the plasmon lies under 5 eV.", "At 633 nm, depending on the polarisation, it reflects 53% across c and 57% along c, a contrast of 4 points.", "The absorption of a small sphere of it in water has no strong, clear peak between 0.5 and 5 eV, but rises to 58 μm² per μm³ by 5 eV. The sphere's plasmon needs ε₁ near −3.5 and a small ε₂.", "From 3.70 eV to 4.24 eV, ε₁ is negative for one polarisation and positive for another, and that is the widest of several such stretches. But to count as hyperbolic it has to be larger in size than ε₂ in both, and no such range is 0.05 eV wide. Within that stretch it comes nearest at 4.00 eV, where ε is −3.6 + 14i across c and 3.2 + 15i along c.", "The remaining notes are on the crystal's structure and ground state.", "Spin–orbit coupling takes the ground state's density of states at the Fermi level from 0.48 to 0.73 per eV per atom. So large a change may come from a sharp peak, and is then unreliable."]}, "run_times": {"this_property": ["r²SCAN single point with independent-particle optics (6 atoms, 972 k-points, 56 empty bands, k·p interpolation between the k-points, spin-polarised): 29 min on 4 vCPUs (Intel Xeon)."]}}